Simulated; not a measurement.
{"formula": "TlBi3O4Br2", "space_group": "Amm2", "property": "spin–orbit splittings at the band edges", "method": {"name": "r²SCAN with spin–orbit coupling", "program": "dft", "known_error": "In our tests on 11 semiconductors with no atom heavier than tellurium, r²SCAN's split-off energies were typically 5% under the measured ones (in Carrier and Wei, arXiv:cond-mat/0403409), while its gaps are usually too narrow, and its spin splittings have had only one test against measurement (Sakano et al., arXiv:1205.3005)."}, "notes": ["The bands, and so the gap, were made self-consistent with spin–orbit coupling, with no atom moved.", "Coordinates of k are in the reciprocal axes of the conventional cell.", "The remaining notes are on the crystal's structure and ground state.", "The gap in r²SCAN is typically 20 to 30% too narrow, by our tests.", "With spin–orbit coupling a gap in r²SCAN is usually too narrow, so it needn't be nearer the real one than the gap without."], "values": {"r²SCAN_gap_without_the_coupling_eV": 1.9, "r²SCAN_gap_with_the_coupling_eV": 1.6, "valence_top_at": "near k = (0.5, 0.54, 0.04)", "conduction_bottom_at": "near k = (0.04, 0, 0)", "valence_spin_splitting_meV": 3, "conduction_spin_splitting_meV": 93, "conduction_spin_splitting_coefficient_α_eV_Å": 1.0}, "structure": {"cell": {"a": 5.636, "b": 5.622, "c": 13.463}, "sites": [["Tl", "2a", 0, 0, 0], ["Bi", "2a", 0, 0, 0.2895], ["Bi", "2b", 0.5, 0, 0.4543], ["Bi", "2b", 0.5, 0, 0.7901], ["O", "8f", 0.2617, 0.2382, 0.3715], ["Br", "2a", 0, 0, 0.6555], ["Br", "2b", 0.5, 0, 0.1427]], "relaxed_in": "r²SCAN", "starting_structure": "a calculated one, made by putting other elements into a structure from the Materials Project or the Crystallography Open Database and relaxing it with the learned potential PET-OMat"}, "ground_state": {"method": "r²SCAN", "program": "dft", "energy_above_hull_meV_per_atom": 9, "magnetic_order": "none"}, "notes_on_the_results": {"notes": ["Without the coupling, neither edge is a threefold level that lies clear of the other bands, so no split-off energy is given.", "Spins at the valence edge: the band's two branches lie 3.4 meV apart. The edge is a valley away from the k-points at which time reversal makes them meet, so it has no linear coefficient. Of such points the band comes nearest to the edge at the zone-boundary point k = (0.5, 0.5, 0.5), 8.0 meV lower, near which its branches part by 2αk, with α of 0.14 eV Å along [1 0 0], 0.06 roughly along [0 1 0], and next to nothing at right angles to both.", "Spins at the conduction edge: the band's two branches lie 93 meV apart. The edge lies 0.046 Å⁻¹ from Γ, where time reversal makes them meet, and 20 meV lower than the band there. Near Γ they part by 2αk, with a linear coefficient α of 1.00 eV Å across [0 0 1] and next to nothing along it. The spins circle round the point at right angles to k, in Rashba's pattern. Their component along any one axis makes up at most 52% of their squared length, with each direction of k weighted by its splitting squared. Rashba's pattern makes up 100% of the spins' squared length, with the same weights."]}, "run_times": {"this_property": ["r²SCAN+SOC single point with band energies (10 atoms, 48 k-points, with a search for the band edges over many further k-points): 32 s on 16 vCPUs (Intel Xeon)."]}}